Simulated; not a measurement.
{"formula": "MgO", "space_group": "P6_3mc", "property": "Bader charges", "method": {"name": "r²SCAN, with Bader's analysis of the density", "program": "our DFT code", "known_error": "In our tests on over 100 crystals, our DFT code's and VASP's mean charges of an element differed by 0.01 e in the median, and by about 0.3 e at most, in perchlorates, where our DFT code's match a calculation with all the electrons."}, "notes": ["A Bader charge is not an oxidation state: in a salt it's usually smaller, and in an alloy it also counts how the atoms share the space.", "Our own script averages the atoms' charges, and gives any maximum of the density on a bond between two like atoms of a non-metal or metalloid to those atoms.", "The remaining notes are on the crystal's structure and ground state.", "The gap in r²SCAN is typically 20 to 30% too narrow, by our tests."], "structure": {"cell": {"a": 3.289, "c": 5.031}, "sites": [["Mg", "2b", "1/3", "2/3", 0], ["O", "2b", "1/3", "2/3", 0.3951]], "relaxed_in": "r²SCAN", "starting_structure": "a calculated one from the Open Quantum Materials Database"}, "values": {"mean_charges_e": {"Mg": 1.73, "O": -1.73}, "mean_basin_volumes_Å3": {"Mg": 5.0, "O": 18.5}}, "ground_state": {"method": "r²SCAN", "program": "our DFT code", "energy_above_hull_meV_per_atom": 114, "magnetic_order": "none"}, "notes_on_the_results": {"notes": ["The remaining notes are on the crystal's structure and ground state.", "The crystal lies 114 meV per atom above another structure of this formula, a measured one (COD 9006768) in space group Fm-3m."]}, "run_times": {"this_property": ["Our DFT code, r²SCAN single point with Bader charges (4 atoms, 968 k-points): 4 s on 4 vCPUs (AMD EPYC)."]}}